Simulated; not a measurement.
{"formula": "Bi3(TeO6)(BO3)", "space_group": "P6_3", "property": "orbital make-up of the electronic states", "method": {"name": "r²SCAN, with Löwdin's projections of the states", "program": "our DFT code", "known_error": "In our tests on 61 crystals, our DFT code and VASP agreed within 0.05 eV on a centre and 1 point on a share nine times in ten, but another choice of orbitals often changes a share by 10 to 60% of itself, and typically moves a centre by 0.1 eV, or by 0.3 for an early metal's d and 0.7 for a metal's p."}, "notes": ["Our DFT code projects the states on free atoms' orbitals, made orthogonal by Löwdin's method, and our own script averages over energy, so counts and shares are approximate.", "A shell's centre is the mean energy of the middle 80% of its filled states, over all its element's atoms, and its marks are the means around their 10% and 90% points. Its count includes its share of the bonds, so a formally empty shell has one too.", "What a shell has below the lowest energy that is counted, as in the 2s bands of N, O and F, is left out, so its count can be short.", "Energies are from the valence-band top, and states are counted down to −12 eV, or −17 for Bi 6s and Te 5s. A shell may have gaps between its marks, so its centre is a mean and needn't be a level. Weight in a distant band can pull a mark far out, and the centre too.", "The shares of the highest filled and the lowest empty state are means over any states that are degenerate with them. Those within 0.3 eV can differ, since a flatter band nearby can outweigh that state.", "The rest of the states lies in shells that aren't named, such as most elements' outer s, or in no orbital, as between the atoms.", "These states are calculated without spin–orbit coupling, which would split Bi 6p and Te 5p.", "The remaining notes are on the crystal's structure and ground state.", "With spin–orbit coupling a gap in r²SCAN is usually too narrow, so it needn't be nearer the real one than the gap without."], "values": {"filled_shells": {"Bi 6s": {"electrons_per_atom": 1.8, "centre_eV": -7.97, "lower_mark_eV": -10.3, "upper_mark_eV": -0.7}, "Bi 6p": {"electrons_per_atom": 1.3, "centre_eV": -3.79, "lower_mark_eV": -5.9, "upper_mark_eV": -1.5}, "B 2p": {"electrons_per_atom": 1.0, "centre_eV": -4.73, "lower_mark_eV": -6.6, "upper_mark_eV": -2.5}, "Te 5s": {"electrons_per_atom": 0.7, "centre_eV": -9.65, "lower_mark_eV": -10.7, "upper_mark_eV": -7.6}, "Te 5p": {"electrons_per_atom": 1.2, "centre_eV": -5.47, "lower_mark_eV": -6.0, "upper_mark_eV": -3.9}, "O 2p": {"electrons_per_atom": 5.0, "centre_eV": -2.82, "lower_mark_eV": -6.4, "upper_mark_eV": -0.9}}, "shares_within_0.3_eV_of_the_valence_band_top_percent": {"O 2p": 77, "Bi 6s": 16, "Bi 6p": 4, "the rest": 2}, "shares_within_0.3_eV_of_the_conduction_band_bottom_percent": {"Bi 6p": 49, "O 2p": 22, "Te 5s": 13, "Te 5p": 1, "the rest": 15}, "shares_of_the_highest_filled_state_percent": {"O 2p": 78, "Bi 6s": 18, "Bi 6p": 3, "the rest": 2}, "shares_of_the_lowest_empty_state_percent": {"Bi 6p": 74, "O 2p": 4, "Te 5p": 3, "Te 5s": 1, "the rest": 18}}, "structure": {"cell": {"a": 8.798, "c": 5.87}, "sites": [["Bi", "6c", 0.0491, 0.3466, 0], ["B", "2a", 0, 0, 0.1851], ["Te", "2b", "1/3", "2/3", 0.5275], ["O", "6c", 0.079, 0.1799, 0.6798], ["O", "6c", 0.1249, 0.5842, 0.7161], ["O", "6c", 0.2141, 0.7538, 0.3395]], "relaxed_in": "r²SCAN", "starting_structure": "a measured one from the Crystallography Open Database"}, "ground_state": {"method": "r²SCAN", "program": "our DFT code", "energy_above_hull_meV_per_atom": 0, "magnetic_order": "none"}, "notes_on_the_results": {"notes": ["The remaining notes are on the crystal's structure and ground state.", "Without spin–orbit coupling, a wide gap in r²SCAN of an oxide of Bi is typically within about 10% of the measured edge of absorption."]}, "run_times": {"this_property": ["Our DFT code, r²SCAN single point with density of states (28 atoms, 80 k-points, 640-point k-mesh for the density of states): 63 s on 16 vCPUs (AMD EPYC)."]}}